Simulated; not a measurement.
{"material": "amorphous SiO₂/largely crystalline HfO₂ with an oxide layer of 50% B and 50% V", "family": "dipole layers between amorphous silica and largely crystalline hafnia", "design": {"dopant": "B", "codopant": "V", "share": 50}, "added_cations_1e14_per_cm2": {"B": 3.63, "V": 3.63}, "method": "Learned potentials made this structure. NEP89 quenched the two films, and PET-MAD relaxed them, and then, with every mass set to 25 u, melted the middle of the stack at 5000 K, held it at 3200 K for 4.5 ps, cooled it to 1400 K in 9 ps and then to 100 K, and relaxed it. r²SCAN at 500 eV (PAW, Γ point, dipole correction) then relaxed it for up to 12 steps, towards 0.12 eV/Å. Atoms tagged 0 stayed where the potentials put them, and those tagged 2 moved as one body. The undoped stacks' and crystalline oxides' values were calculated beforehand in the DFT code, with the same PAW files. A threshold shift is the vacuum step of a blank, which is the same stack with a layer of HfO₂, less this stack's.", "check_against_measurements": "This method missed its check: for six elements, differences between mean shifts were 0.32 V off, where 0.25 was allowed and predicting no change gives 0.44. That supports a large change's direction, and not its size. The other quantities are unchecked. No measured shift was compared for B. No measured shift was compared for V.", "limits": "There is no silicon channel, gate metal or fixed charge, and the layer was put at the interface by hand. The potentials have no explicit long-range electrostatics. PET-MAD's energies favour large dipoles more than r²SCAN's do, so it probably exaggerates differences between layers. The slab's free faces can set its gap. The melt's height is fixed by an assumed volume for each oxide, which the added thickness mostly repeats.", "note": "This is one small glass. Its step scatters from glass to glass by 0.6 to 1.2 V, depending on the layer, so only the mean of many is a prediction. A state's shares are as the DFT code divides it among the atoms, and another division would give other shares.", "zero_of_the_shifts": "The blank only adds HfO₂ to HfO₂, which should shift nothing, yet its vacuum step lies 0.26 ± 0.05 V from that of the stack with no layer, for an unknown cause. So the zero of these shifts is unsure by about that much, and those from the blank were mostly more negative than the measured ones. This layer's mean shift is negative from the blank and positive from the stack with no layer, so the calculation doesn't show which way it moves a threshold.", "threshold_shift_of_all_cells_V": {"mean": -0.164, "standard_error": 0.074, "cells": 119, "mean_from_the_stack_with_no_layer": 0.111}, "r2SCAN": {"vacuum_step_hafnia_less_silica_eV": -1.84, "slab_gap_eV": 1.966, "highest_filled_state_shares": {"Si": 0.01, "O": 0.94, "Hf": 0.04, "B": 0.01, "V": 0.0}, "lowest_empty_state_shares": {"Si": 0.0, "O": 0.25, "Hf": 0.03, "B": 0.0, "V": 0.72}, "threshold_shift_V": 0.444, "largest_force_left_eV_per_angstrom": 0.071, "dopants": {"B": {"effective_coordination_number": 3.18, "oxygen_bond_angstrom": 1.399, "share_of_its_oxygens_on_Si": 0.08, "share_of_its_oxygens_on_Hf": 0.85}, "V": {"effective_coordination_number": 4.1, "oxygen_bond_angstrom": 1.748, "share_of_its_oxygens_on_Si": 0.0, "share_of_its_oxygens_on_Hf": 0.75}}, "Si_O_Si_bridges": 47, "oxygens_on_one_Si": 2, "O_O_bonds": 0}, "structure_from_the_learned_potentials": {"cell_angstrom": [10.5, 10.5, 29.0], "elements": "Si O O Si O O O O O O O O O O Si O O O O Si O Si O Si O O O Si O O Si O Si Si O O O O O Si O O Si Si Si Si Si O O O O O O Si Si O O O Si Si Si Si O O O O O O Si Si O O O O Hf O O Hf Hf O O Hf O O O O O Hf Hf O O Hf Hf O O Hf O O O O O Hf O O O Hf Hf Hf O O Hf O O O Hf O O O O O O O O Hf O Hf Hf Hf Hf O O O O O O O O Hf Hf Hf Hf O O O O O B O O V O O O V B B O O V B O O V O O O O O", "tags": "100111110011010010000000101011011001100100010100000110010011110011111001221221222221111112221121211121212221121212221122112211212111221212221111111111111111111111111111", "positions_angstrom": [[5.376, 5.085, 9.802], [6.033, 1.217, 6.197], [3.886, 8.082, 8.513], [2.959, 3.249, 10.904], [1.393, 0.876, 12.064], [0.591, 6.348, 11.703], [10.324, 0.261, 9.807], [6.788, 4.418, 10.295], [4.447, 2.524, 7.924], [1.002, 2.716, 5.16], [3.456, 2.537, 12.259], [7.688, 2.116, 11.17], [8.086, 0.843, 7.883], [1.458, 7.814, 9.618], [3.244, 1.565, 8.453], [6.092, 9.52, 7.729], [1.541, 3.961, 11.236], [9.304, 9.105, 7.932], [6.905, 5.936, 5.926], [1.547, 9.244, 5.764], [5.449, 5.414, 8.176], [9.769, 4.477, 8.393], [0.288, 3.91, 7.293], [2.596, 6.413, 5.887], [6.561, 0.007, 12.328], [10.462, 9.365, 5.485], [7.899, 10.12, 10.128], [6.982, 0.121, 6.899], [4.218, 5.761, 13.183], [4.085, 4.172, 10.208], [2.14, 1.703, 5.775], [9.305, 4.27, 11.49], [4.386, 6.929, 12.081], [4.805, 9.402, 8.7], [7.857, 9.764, 5.831], [8.895, 3.327, 9.13], [2.912, 7.537, 11.754], [8.753, 5.523, 7.703], [1.642, 5.239, 5.289], [2.826, 1.144, 12.834], [5.622, 3.816, 6.024], [9.032, 7.354, 5.868], [8.516, 5.862, 6.139], [7.845, 0.527, 11.487], [4.952, 2.414, 6.373], [0.183, 0.001, 11.433], [9.152, 8.893, 6.296], [4.192, 6.049, 5.867], [2.104, 0.169, 5.223], [2.278, 7.878, 5.182], [9.487, 4.816, 5.278], [2.712, 2.01, 9.877], [0.598, 8.962, 11.729], [5.515, 5.344, 6.54], [2.284, 7.912, 8.264], [5.148, 9.583, 10.276], [2.138, 6.531, 7.442], [2.01, 1.713, 7.411], [8.968, 10.367, 8.922], [1.4, 7.658, 11.223], [0.252, 4.923, 11.045], [8.136, 3.545, 10.56], [3.814, 0.082, 8.291], [1.738, 9.137, 7.367], [0.142, 5.258, 9.473], [9.284, 0.32, 12.226], [5.13, 6.405, 10.721], [3.882, 10.463, 12.47], [5.194, 9.705, 11.899], [0.465, 4.179, 5.702], [3.65, 2.209, 5.425], [5.255, 8.223, 12.559], [7.272, 10.137, 23.773], [2.025, 3.126, 23.791], [7.632, 8.44, 19.673], [2.025, 10.131, 23.779], [4.468, 6.623, 23.84], [2.421, 8.227, 19.795], [5.897, 3.126, 22.299], [9.712, 3.13, 23.837], [7.272, 3.133, 23.767], [0.652, 10.131, 22.307], [9.714, 6.633, 23.831], [6.978, 9.844, 18.053], [9.819, 6.802, 13.838], [8.686, 10.496, 19.79], [1.186, 10.241, 17.508], [2.556, 2.758, 15.82], [7.146, 5.165, 19.688], [2.024, 6.633, 23.789], [4.468, 3.121, 23.835], [0.654, 3.132, 22.316], [2.158, 4.773, 19.6], [8.751, 4.627, 18.7], [10.037, 4.881, 22.022], [4.893, 9.834, 18.091], [2.061, 8.379, 21.827], [0.929, 10.033, 20.12], [3.2, 4.199, 17.648], [3.353, 9.986, 19.444], [7.309, 8.38, 21.822], [9.85, 6.416, 18.676], [10.035, 8.382, 22.015], [0.95, 6.602, 20.1], [2.064, 4.883, 21.834], [8.567, 8.381, 23.404], [3.316, 1.374, 23.412], [7.005, 1.29, 19.634], [5.966, 6.869, 20.254], [7.31, 4.889, 21.818], [1.932, 1.262, 19.577], [4.467, 10.123, 23.837], [8.885, 4.156, 16.048], [9.714, 10.131, 23.83], [8.564, 1.381, 23.401], [7.307, 1.382, 21.815], [3.726, 3.232, 19.893], [8.635, 6.657, 20.279], [10.036, 1.384, 22.017], [4.781, 1.374, 22.016], [6.095, 9.961, 20.227], [6.698, 1.323, 15.941], [4.786, 4.877, 22.024], [3.316, 8.373, 23.413], [6.471, 3.219, 20.133], [5.904, 6.777, 16.696], [8.564, 4.881, 23.404], [7.452, 9.984, 16.088], [5.898, 10.127, 22.305], [3.003, 1.798, 17.742], [9.679, 8.507, 18.652], [4.785, 7.816, 18.406], [2.06, 1.386, 21.827], [4.784, 8.375, 22.022], [1.185, 3.112, 20.225], [7.274, 6.632, 23.783], [7.79, 2.23, 17.869], [0.655, 6.632, 22.312], [5.903, 6.627, 22.31], [3.319, 4.874, 23.418], [9.85, 3.26, 17.559], [5.402, 5.497, 18.487], [5.699, 3.192, 17.062], [3.547, 6.447, 19.853], [5.946, 8.714, 16.111], [3.517, 9.592, 16.552], [6.733, 2.273, 16.925], [2.639, 1.344, 14.426], [8.724, 8.912, 14.976], [9.926, 10.301, 18.546], [3.207, 4.283, 14.774], [9.201, 0.082, 17.076], [1.847, 7.756, 17.882], [1.942, 9.005, 16.696], [3.958, 5.395, 14.509], [4.873, 6.63, 19.264], [0.71, 2.842, 16.189], [7.357, 5.941, 15.648], [9.91, 7.679, 15.127], [8.552, 5.444, 15.995], [5.256, 1.297, 18.608], [9.555, 6.44, 16.462], [4.305, 3.041, 18.292], [7.498, 7.046, 18.158], [4.468, 6.141, 15.526], [0.645, 4.81, 18.23], [0.058, 1.562, 18.698], [1.052, 8.43, 15.292]]}, "structure_after_r2SCAN": {"cell_angstrom": [10.5, 10.5, 29.0], "elements": "Si O O Si O O O O O O O O O O Si O O O O Si O Si O Si O O O Si O O Si O Si Si O O O O O Si O O Si Si Si Si Si O O O O O O Si Si O O O Si Si Si Si O O O O O O Si Si O O O O Hf O O Hf Hf O O Hf O O O O O Hf Hf O O Hf Hf O O Hf O O O O O Hf O O O Hf Hf Hf O O Hf O O O Hf O O O O O O O O Hf O Hf Hf Hf Hf O O O O O O O O Hf Hf Hf Hf O O O O O B O O V O O O V B B O O V B O O V O O O O O", "tags": "100111110011010010000000101011011001100100010100000110010011110011111001221221222221111112221121211121212221121212221122112211212111221212221111111111111111111111111111", "positions_angstrom": [[5.387, 5.113, 9.784], [6.033, 1.217, 6.197], [3.886, 8.082, 8.513], [2.974, 3.281, 10.875], [1.43, 0.86, 11.961], [0.667, 6.343, 11.731], [10.314, 0.296, 9.774], [6.787, 4.452, 10.314], [4.447, 2.524, 7.924], [1.002, 2.716, 5.16], [3.502, 2.55, 12.206], [7.674, 2.143, 11.166], [8.086, 0.843, 7.883], [1.4, 7.806, 9.579], [3.244, 1.565, 8.453], [6.092, 9.52, 7.729], [1.543, 3.953, 11.219], [9.304, 9.105, 7.932], [6.905, 5.936, 5.926], [1.547, 9.244, 5.764], [5.449, 5.414, 8.176], [9.769, 4.477, 8.393], [0.288, 3.91, 7.293], [2.596, 6.413, 5.887], [6.576, 0.028, 12.354], [10.462, 9.365, 5.485], [7.903, 10.135, 10.134], [6.982, 0.121, 6.899], [4.067, 5.743, 12.886], [4.084, 4.222, 10.186], [2.14, 1.703, 5.775], [9.315, 4.29, 11.494], [4.354, 7.004, 11.926], [4.805, 9.402, 8.7], [7.857, 9.764, 5.831], [8.889, 3.337, 9.14], [2.918, 7.712, 11.639], [8.753, 5.523, 7.703], [1.642, 5.239, 5.289], [2.827, 1.179, 12.768], [5.622, 3.816, 6.024], [9.032, 7.354, 5.868], [8.516, 5.862, 6.139], [7.856, 0.561, 11.475], [4.952, 2.414, 6.373], [0.179, 0.022, 11.38], [9.152, 8.893, 6.296], [4.192, 6.049, 5.867], [2.104, 0.169, 5.223], [2.278, 7.878, 5.182], [9.487, 4.816, 5.278], [2.722, 2.03, 9.868], [0.523, 8.966, 11.673], [5.515, 5.344, 6.54], [2.284, 7.912, 8.264], [5.156, 9.626, 10.276], [2.138, 6.531, 7.442], [2.01, 1.713, 7.411], [8.963, 10.37, 8.909], [1.374, 7.69, 11.181], [0.268, 4.935, 11.046], [8.136, 3.577, 10.568], [3.814, 0.082, 8.291], [1.738, 9.137, 7.367], [0.134, 5.271, 9.478], [9.302, 0.374, 12.205], [5.141, 6.493, 10.602], [3.919, 10.5, 12.515], [5.196, 9.729, 11.892], [0.465, 4.179, 5.702], [3.65, 2.209, 5.425], [5.254, 8.232, 12.517], [6.713, 10.374, 23.126], [1.465, 3.363, 23.143], [7.098, 8.703, 19.027], [1.465, 10.368, 23.131], [3.908, 6.86, 23.192], [1.847, 8.461, 19.148], [5.337, 3.363, 21.652], [9.152, 3.367, 23.189], [6.712, 3.37, 23.12], [0.092, 10.368, 21.66], [9.154, 6.87, 23.183], [6.376, 10.208, 17.394], [9.061, 7.06, 13.093], [8.117, 10.698, 19.148], [0.55, 10.385, 16.832], [2.046, 3.019, 15.447], [6.598, 5.427, 19.026], [1.465, 6.87, 23.142], [3.908, 3.358, 23.187], [0.094, 3.37, 21.668], [1.602, 5.014, 18.963], [8.184, 4.923, 18.005], [9.477, 5.118, 21.374], [4.292, 10.079, 17.455], [1.501, 8.616, 21.18], [0.345, 10.233, 19.474], [2.677, 4.363, 17.138], [2.774, 10.217, 18.839], [6.749, 8.618, 21.175], [9.324, 6.679, 18.006], [9.476, 8.619, 21.368], [0.383, 6.826, 19.478], [1.504, 5.12, 21.187], [8.007, 8.618, 22.757], [2.757, 1.611, 22.765], [6.468, 1.5, 18.98], [5.408, 7.111, 19.622], [6.751, 5.126, 21.171], [1.352, 1.47, 18.979], [3.908, 10.36, 23.19], [8.278, 4.334, 15.392], [9.154, 10.368, 23.183], [8.004, 1.618, 22.754], [6.748, 1.619, 21.168], [3.247, 3.586, 19.412], [8.084, 6.911, 19.608], [9.476, 1.621, 21.37], [4.221, 1.611, 21.368], [5.533, 10.199, 19.574], [6.184, 1.672, 15.281], [4.226, 5.114, 21.377], [2.757, 8.61, 22.765], [5.871, 3.465, 19.436], [5.328, 7.078, 16.097], [8.004, 5.118, 22.757], [6.848, 10.301, 15.41], [5.338, 10.364, 21.657], [2.439, 2.028, 17.309], [9.083, 8.753, 17.958], [4.204, 8.083, 17.82], [1.501, 1.623, 21.18], [4.224, 8.612, 21.374], [0.634, 3.352, 19.574], [6.714, 6.869, 23.136], [7.254, 2.49, 17.264], [0.095, 6.869, 21.665], [5.343, 6.864, 21.662], [2.76, 5.111, 22.77], [9.286, 3.496, 16.901], [4.832, 5.749, 17.871], [5.179, 3.474, 16.502], [2.983, 6.687, 19.239], [5.336, 9.033, 15.528], [2.892, 9.669, 15.961], [6.22, 2.59, 16.291], [2.491, 1.449, 14.317], [8.139, 9.071, 14.5], [9.354, 10.559, 17.853], [2.629, 4.511, 14.324], [8.599, 0.386, 16.415], [1.179, 7.905, 17.276], [1.314, 9.122, 16.049], [3.462, 5.565, 14.128], [4.304, 6.875, 18.658], [0.158, 3.006, 15.593], [6.7, 6.112, 15.051], [9.298, 7.827, 14.438], [7.913, 5.619, 15.355], [4.658, 1.568, 18.025], [8.934, 6.61, 15.768], [3.891, 3.302, 17.865], [6.9, 7.342, 17.512], [3.748, 6.462, 15.11], [0.092, 5.047, 17.57], [-0.509, 1.776, 18.073], [0.474, 8.499, 14.63]]}, "run_times": ["melt and quench of 2 cells with the learned potential PET-MAD, 64 runs (168 atoms): 3,073 to 8,856 s each on 4 vCPUs (AMD EPYC, Intel Xeon).", "r²SCAN relaxation, 128 runs (168 atoms): 133 to 904 s each on 16 vCPUs (AMD EPYC, Intel Xeon).", "HSE06 single point, 4 runs (168 atoms): 426 to 1,150 s each on 16 vCPUs (AMD EPYC, Intel Xeon)."]}